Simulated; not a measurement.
{"formula": "Pb5Sn3Br16", "space_group": "Cm", "property": "orbital make-up of the electronic states", "method": {"name": "r²SCAN+rVV10, with Löwdin's projections of the states", "program": "our DFT code", "known_error": "In our tests on 61 crystals, our DFT code and VASP agreed within 0.05 eV on a centre and 1 point on a share nine times in ten, but another choice of orbitals often changes a share by 10 to 60% of itself, and typically moves a centre by 0.1 eV, or by 0.3 for an early metal's d and 0.7 for a metal's p."}, "notes": ["Our DFT code projects the states on free atoms' orbitals, made orthogonal by Löwdin's method, and our own script averages over energy, so counts and shares are approximate.", "A shell's centre is the mean energy of the middle 80% of its filled states, over all its element's atoms, and its marks are the means around their 10% and 90% points. Its count includes its share of the bonds, so a formally empty shell has one too.", "Energies are from the valence-band top, and states are counted down to −17 eV. A shell may have gaps between its marks, so its centre is a mean and needn't be a level. Weight in a distant band can pull a mark far out, and the centre too.", "The shares of the highest filled and the lowest empty state are means over any states that are degenerate with them. Those within 0.3 eV can differ, since a flatter band nearby can outweigh that state.", "The rest of the states lies in shells that aren't named, such as most elements' outer s, or in no orbital, as between the atoms.", "These states are calculated without spin–orbit coupling, which would split Br 4p, Pb 6p and Sn 5p.", "The remaining notes are on the crystal's structure and ground state.", "Without spin–orbit coupling, the gap in r²SCAN+rVV10 of a halide of Tl or Pb is typically about 10% too narrow.", "With spin–orbit coupling a gap in r²SCAN+rVV10 is usually too narrow, so it needn't be nearer the real one than the gap without."], "values": {"filled_shells": {"Pb 6s": {"electrons_per_atom": 2.0, "centre_eV": -6.85, "lower_mark_eV": -8.2, "upper_mark_eV": -0.9}, "Pb 6p": {"electrons_per_atom": 1.4, "centre_eV": null, "lower_mark_eV": null, "upper_mark_eV": -2.2}, "Sn 5s": {"electrons_per_atom": 2.0, "centre_eV": -4.8, "lower_mark_eV": -6.9, "upper_mark_eV": -0.1}, "Sn 5p": {"electrons_per_atom": 1.4, "centre_eV": null, "lower_mark_eV": null, "upper_mark_eV": -2.3}, "Br 4p": {"electrons_per_atom": 5.4, "centre_eV": -2.15, "lower_mark_eV": -3.8, "upper_mark_eV": -0.9}}, "shares_within_0.3_eV_of_the_valence_band_top_percent": {"Br 4p": 69, "Sn 5s": 27, "Pb 6s": 1, "Pb 6p": 1, "the rest": 1}, "shares_within_0.3_eV_of_the_conduction_band_bottom_percent": {"Pb 6p": 40, "Sn 5p": 38, "Br 4p": 10, "the rest": 12}, "shares_of_the_highest_filled_state_percent": {"Br 4p": 70, "Sn 5s": 28, "Pb 6s": 1, "Pb 6p": 1, "the rest": 1}, "shares_of_the_lowest_empty_state_percent": {"Sn 5p": 52, "Pb 6p": 32, "Br 4p": 4, "the rest": 12}}, "structure": {"cell": {"a": 14.988, "b": 8.659, "c": 13.409, "beta": 90.28}, "sites": [["Pb", "2a", 0, 0, 0], ["Pb", "2a", 0.168, 0, 0.7366], ["Pb", "2a", 0.5006, 0, 0.2349], ["Pb", "4b", 0.4168, 0.2492, 0.4999], ["Sn", "2a", 0.6658, 0, 0.4995], ["Sn", "4b", 0.2495, 0.2492, 0.9999], ["Br", "2a", 0.1683, 0, 0.1272], ["Br", "2a", 0.3302, 0, 0.8738], ["Br", "2a", 0.3369, 0, 0.3687], ["Br", "2a", 0.4998, 0, 0.629], ["Br", "2a", 0.674, 0, 0.1243], ["Br", "2a", 0.8295, 0, 0.8751], ["Br", "2a", 0.8279, 0, 0.374], ["Br", "2a", 0.9906, 0, 0.6327], ["Br", "4b", 0.0833, 0.2567, 0.3709], ["Br", "4b", 0.0869, 0.2459, 0.8711], ["Br", "4b", 0.2525, 0.2637, 0.6278], ["Br", "4b", 0.4103, 0.263, 0.1301]], "relaxed_in": "r²SCAN+rVV10", "starting_structure": "a calculated one from the Alexandria database"}, "ground_state": {"method": "r²SCAN+rVV10", "program": "our DFT code", "energy_above_hull_meV_per_atom": 53, "magnetic_order": "none"}, "notes_on_the_results": {"notes": ["Part of Pb 6p lies far down, among the s bands, which pull its lower mark down to −14.4 eV, and can pull its centre too, which comes out at −4.21 eV, so neither is given as a value.", "Part of Sn 5p lies far down, among the s bands, which pull its lower mark down to −14.2 eV, and can pull its centre too, which comes out at −4.12 eV, so neither is given as a value."]}, "run_times": {"this_property": ["Our DFT code, r²SCAN+rVV10 single point with density of states (24 atoms, 48 k-points, 320-point k-mesh for the density of states): 4.9 min on 16 vCPUs (Intel Xeon)."]}}